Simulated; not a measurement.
{"material": "amorphous SiO₂/largely crystalline HfO₂ with an oxide layer of 75% Sm and 25% Ti", "family": "dipole layers between amorphous silica and largely crystalline hafnia", "design": {"dopant": "Ti", "codopant": "Sm", "share": 75}, "added_cations_1e14_per_cm2": {"Sm": 5.44, "Ti": 1.81}, "method": "Learned potentials made this structure. NEP89 quenched the two films, and PET-MAD relaxed them, and then, with every mass set to 25 u, melted the middle of the stack at 5000 K, held it at 3200 K for 4.5 ps, cooled it to 1400 K in 9 ps and then to 100 K, and relaxed it. r²SCAN in our DFT code at 500 eV (PAW, Γ point, dipole correction) then relaxed it for up to 12 steps, towards 0.12 eV/Å. Atoms tagged 0 stayed where the potentials put them, and those tagged 2 moved as one body. The undoped stacks' and crystalline oxides' values were calculated beforehand in our DFT code, with the same PAW files. A threshold shift is the vacuum step of a blank, which is the same stack with a layer of HfO₂, less this stack's. The learned potential is poor for open 4f shells, so it melted Y in place of Sm, and only the DFT relaxation tells the two apart. There Sm is trivalent, with its 4f electrons held in the core, so their levels are left out of the gap.", "check_against_measurements": "This method missed its check: for six elements, differences between mean shifts were 0.32 V off, where 0.25 was allowed and predicting no change gives 0.44. That supports a large change's direction, and not its size. The other quantities are unchecked. No measured shift was compared for Sm. Measured with Ti alone, in other stacks: about +0.25 V for 1 nm of its oxide (Maeng et al., Applied Physics Letters 96, 082905, 2010).", "limits": "There is no silicon channel, gate metal or fixed charge, and the layer was put at the interface by hand. The potentials have no explicit long-range electrostatics. PET-MAD's energies favour large dipoles more than r²SCAN's do, so it probably exaggerates differences between layers. The slab's free faces can set its gap. The melt's height is fixed by an assumed volume for each oxide, which the added thickness mostly repeats.", "note": "This is one small glass. Its step scatters from glass to glass by 0.6 to 1.2 V, depending on the layer, so only the mean of many is a prediction. A state's shares are as our DFT code divides it among the atoms, and another division would give other shares.", "caution": "Some of these results are doubtful; see the notes after them.", "zero_of_the_shifts": "The blank only adds HfO₂ to HfO₂, which should shift nothing, yet its vacuum step lies 0.26 ± 0.05 V from that of the stack with no layer, for an unknown cause. So the zero of these shifts is unsure by about that much, and those from the blank were mostly more negative than the measured ones.", "threshold_shift_of_all_cells_V": {"mean": -0.375, "standard_error": 0.073, "cells": 128, "mean_from_the_stack_with_no_layer": -0.11}, "r2SCAN": {"vacuum_step_hafnia_less_silica_eV": -0.27, "slab_gap_eV": 3.035, "highest_filled_state_shares": {"Si": 0.0, "O": 0.95, "Hf": 0.05, "Ti": 0.0, "Sm": 0.0}, "lowest_empty_state_shares": {"Si": 0.02, "O": 0.21, "Hf": 0.0, "Ti": 0.76, "Sm": 0.01}, "threshold_shift_V": -1.596, "largest_force_left_eV_per_angstrom": 0.097, "dopants": {"Sm": {"effective_coordination_number": 5.58, "oxygen_bond_angstrom": 2.316, "share_of_its_oxygens_on_Si": 0.39, "share_of_its_oxygens_on_Hf": 0.61}, "Ti": {"effective_coordination_number": 3.83, "oxygen_bond_angstrom": 1.831, "share_of_its_oxygens_on_Si": 0.75, "share_of_its_oxygens_on_Hf": 0.12}}, "Si_O_Si_bridges": 40, "oxygens_on_one_Si": 16, "O_O_bonds": 0}, "structure_from_the_learned_potentials": {"cell_angstrom": [10.5, 10.5, 29.0], "elements": "Si O O O O Si O Si O O O O O O O O Si O O O O Si Si O Si Si Si Si O O O O O O O O O Si O O O Si Si O O O Si O Si Si Si Si O O Si O O O O O O O Si Si O O Si Si O Si O O O O O O O Hf O O O O O O Hf Hf Hf Hf Hf Hf Hf O O Hf Hf Hf Hf Hf Hf Hf Hf Hf Hf O O O O O Hf O O O Hf O O Hf O O O O O O O O O O O O O Hf O O Hf O O O O O Hf O O O O O O O Ti O O Sm Sm O O O Sm O O O O O Sm O Sm Sm Ti", "tags": "000001100110010111111111100010001000000110111110011101001001010011111110221112121112121112222121111112212212211121221112221222122211222211122112111111111111111111111", "positions_angstrom": [[9.438, 1.567, 7.244], [3.667, 6.087, 7.403], [10.252, 8.343, 5.623], [7.912, 2.169, 7.396], [0.241, 3.894, 8.525], [8.302, 9.957, 11.198], [2.463, 4.986, 13.263], [0.986, 3.529, 7.151], [6.335, 0.138, 7.158], [4.165, 5.117, 10.988], [2.585, 2.276, 13.069], [3.45, 8.221, 8.926], [4.907, 9.695, 5.266], [1.517, 1.718, 10.806], [9.073, 8.654, 8.123], [10.023, 5.179, 15.251], [9.388, 6.404, 14.33], [4.956, 9.87, 10.209], [1.214, 5.424, 10.404], [4.368, 1.628, 11.219], [2.756, 7.517, 11.866], [5.562, 5.935, 10.793], [8.139, 2.822, 14.451], [0.088, 7.983, 10.461], [10.328, 5.039, 9.615], [6.342, 1.71, 7.513], [2.511, 9.424, 8.336], [1.383, 8.343, 5.827], [8.37, 9.512, 12.823], [2.467, 2.821, 7.274], [5.47, 8.047, 7.207], [5.261, 2.635, 6.697], [6.83, 5.012, 11.261], [9.355, 0.16, 6.463], [1.267, 4.969, 6.477], [10.402, 2.577, 6.388], [9.43, 6.233, 8.863], [3.481, 10.419, 5.678], [10.253, 1.352, 8.638], [1.62, 10.153, 9.448], [5.51, 6.444, 9.247], [2.72, 5.62, 6.157], [2.764, 3.508, 14.112], [9.345, 4.466, 10.788], [5.866, 1.756, 9.078], [0.388, 3.736, 17.657], [9.7, 4.11, 16.569], [7.583, 8.795, 5.878], [6.082, 9.27, 6.343], [5.582, 0.848, 10.39], [2.835, 1.33, 11.78], [9.349, 7.804, 9.469], [2.229, 6.995, 5.393], [9.839, 0.1, 10.905], [9.071, 9.065, 6.534], [2.196, 9.582, 5.108], [2.71, 10.206, 12.037], [1.453, 8.596, 7.433], [3.56, 4.339, 5.49], [5.54, 7.277, 11.699], [3.37, 10.364, 7.318], [8.127, 8.539, 10.406], [4.518, 7.212, 8.215], [3.714, 2.834, 6.177], [7.118, 0.55, 11.004], [8.541, 6.02, 12.947], [9.042, 10.378, 14.119], [8.272, 4.704, 11.966], [1.668, 3.823, 15.236], [0.522, 0.766, 9.927], [8.458, 3.443, 12.968], [3.457, 1.497, 5.247], [0.24, 9.829, 21.866], [3.744, 2.056, 22.074], [7.294, 0.998, 18.364], [10.392, 1.254, 18.954], [5.752, 6.396, 17.034], [7.243, 0.583, 23.454], [5.687, 3.16, 20.213], [7.238, 9.829, 21.867], [5.558, 8.647, 20.214], [6.074, 3.74, 17.745], [3.552, 2.625, 18.188], [5.49, 6.99, 23.885], [7.174, 4.489, 19.454], [3.742, 0.582, 23.453], [1.656, 7.322, 18.578], [7.168, 10.033, 19.769], [0.251, 4.557, 19.702], [1.991, 8.42, 22.35], [8.992, 3.174, 22.37], [8.989, 4.548, 23.839], [1.992, 1.733, 23.89], [5.826, 7.195, 18.816], [5.491, 8.42, 22.35], [1.594, 1.924, 18.05], [1.674, 5.935, 15.249], [5.391, 4.652, 15.858], [4.313, 7.572, 15.99], [5.415, 1.898, 18.563], [3.869, 9.829, 19.515], [7.24, 5.84, 23.464], [3.74, 5.84, 23.464], [1.747, 3.256, 20.208], [8.99, 6.989, 23.885], [5.49, 9.794, 23.817], [5.762, 8.832, 15.432], [1.989, 4.548, 23.839], [5.492, 3.172, 22.371], [3.381, 5.696, 16.251], [5.358, 5.657, 19.851], [1.589, 0.741, 16.543], [0.24, 5.839, 23.463], [0.751, 6.903, 16.746], [3.739, 4.58, 21.885], [0.242, 0.583, 23.453], [8.643, 4.903, 17.486], [8.942, 3.706, 20.144], [0.278, 7.134, 13.858], [0.24, 4.581, 21.883], [5.491, 4.548, 23.838], [7.241, 4.582, 21.884], [2.15, 5.57, 19.174], [0.241, 2.058, 22.074], [8.994, 9.792, 23.818], [1.99, 6.989, 23.883], [0.283, 8.951, 18.054], [3.741, 7.304, 22.068], [0.24, 7.303, 22.066], [8.991, 8.419, 22.35], [2.269, 0.476, 19.378], [8.978, 9.201, 20.186], [1.993, 3.172, 22.37], [8.992, 1.732, 23.892], [7.241, 7.303, 22.067], [7.243, 2.058, 22.076], [4.811, 0.068, 17.762], [5.349, 0.618, 20.161], [0.324, 10.069, 19.745], [5.494, 1.732, 23.892], [1.992, 9.795, 23.818], [2.002, 8.576, 20.174], [7.219, 8.764, 18.102], [3.736, 9.828, 21.865], [10.374, 6.5, 19.292], [2.544, 8.013, 15.138], [4.311, 8.894, 11.657], [5.302, 6.301, 14.572], [8.908, 9.775, 15.616], [0.925, 8.772, 12.25], [0.837, 9.429, 15.891], [3.747, 8.037, 18.107], [7.635, 6.435, 19.255], [8.05, 1.199, 14.179], [3.707, 4.269, 19.669], [9.249, 2.836, 15.665], [5.239, 9.429, 12.945], [6.874, 3.603, 15.007], [8.343, 7.202, 15.218], [4.226, 3.478, 14.75], [8.989, 7.204, 17.718], [0.126, 10.267, 13.815], [6.609, 7.75, 13.687], [6.877, 10.241, 16.542], [2.582, 5.738, 11.57]]}, "structure_after_r2SCAN": {"cell_angstrom": [10.5, 10.5, 29.0], "elements": "Si O O O O Si O Si O O O O O O O O Si O O O O Si Si O Si Si Si Si O O O O O O O O O Si O O O Si Si O O O Si O Si Si Si Si O O Si O O O O O O O Si Si O O Si Si O Si O O O O O O O Hf O O O O O O Hf Hf Hf Hf Hf Hf Hf O O Hf Hf Hf Hf Hf Hf Hf Hf Hf Hf O O O O O Hf O O O Hf O O Hf O O O O O O O O O O O O O Hf O O Hf O O O O O Hf O O O O O O O Ti O O Sm Sm O O O Sm O O O O O Sm O Sm Sm Ti", "tags": "000001100110010111111111100010001000000110111110011101001001010011111110221112121112121112222121111112212212211121221112221222122211222211122112111111111111111111111", "positions_angstrom": [[9.438, 1.567, 7.244], [3.667, 6.087, 7.403], [10.252, 8.343, 5.623], [7.912, 2.169, 7.396], [0.241, 3.894, 8.525], [8.292, 9.97, 11.132], [2.46, 4.984, 13.201], [0.986, 3.529, 7.151], [6.335, 0.138, 7.158], [4.108, 5.078, 10.878], [2.559, 2.267, 13.036], [3.45, 8.221, 8.926], [4.907, 9.695, 5.266], [1.523, 1.731, 10.769], [9.073, 8.654, 8.123], [9.901, 5.218, 15.135], [9.299, 6.389, 14.151], [4.92, 9.932, 10.044], [1.152, 5.417, 10.415], [4.377, 1.656, 11.193], [2.778, 7.511, 11.74], [5.506, 5.887, 10.702], [7.984, 2.869, 14.348], [0.125, 7.991, 10.38], [10.299, 5.025, 9.601], [6.342, 1.71, 7.513], [2.511, 9.424, 8.336], [1.383, 8.343, 5.827], [8.307, 9.571, 12.751], [2.467, 2.821, 7.274], [5.47, 8.047, 7.207], [5.261, 2.635, 6.697], [6.748, 4.937, 11.158], [9.355, 0.16, 6.463], [1.267, 4.969, 6.477], [10.402, 2.577, 6.388], [9.43, 6.233, 8.863], [3.481, 10.419, 5.678], [10.253, 1.352, 8.638], [1.622, 10.153, 9.441], [5.531, 6.387, 9.16], [2.72, 5.62, 6.157], [2.688, 3.51, 14.074], [9.276, 4.392, 10.695], [5.855, 1.82, 9.058], [0.195, 3.958, 17.494], [9.463, 4.23, 16.454], [7.583, 8.795, 5.878], [6.082, 9.27, 6.343], [5.568, 0.879, 10.34], [2.843, 1.348, 11.742], [9.356, 7.795, 9.452], [2.229, 6.995, 5.393], [9.829, 0.096, 10.862], [9.071, 9.065, 6.534], [2.196, 9.582, 5.108], [2.747, 10.229, 11.971], [1.453, 8.596, 7.433], [3.56, 4.339, 5.49], [5.476, 7.27, 11.536], [3.37, 10.364, 7.318], [8.136, 8.52, 10.397], [4.518, 7.212, 8.215], [3.714, 2.834, 6.177], [7.111, 0.554, 10.907], [8.45, 5.958, 12.8], [8.92, 10.448, 14.048], [8.19, 4.635, 11.849], [1.545, 3.855, 15.134], [0.527, 0.769, 9.914], [8.368, 3.374, 12.844], [3.457, 1.497, 5.247], [0.008, 10.1, 21.644], [3.512, 2.327, 21.853], [7.072, 1.256, 18.167], [10.158, 1.47, 18.667], [5.607, 6.592, 16.838], [7.011, 0.854, 23.233], [5.511, 3.399, 20.007], [7.007, 10.1, 21.646], [5.318, 8.903, 19.988], [5.855, 3.976, 17.575], [3.351, 2.822, 17.945], [5.259, 7.261, 23.664], [6.984, 4.754, 19.285], [3.51, 0.853, 23.232], [1.414, 7.564, 18.415], [6.937, 10.28, 19.552], [0.026, 4.808, 19.521], [1.759, 8.692, 22.129], [8.76, 3.445, 22.149], [8.758, 4.819, 23.618], [1.761, 2.004, 23.668], [5.634, 7.448, 18.611], [5.26, 8.691, 22.129], [1.403, 2.163, 17.843], [1.553, 5.967, 15.124], [5.259, 4.784, 15.726], [4.135, 7.675, 15.78], [5.206, 2.129, 18.386], [3.63, 10.076, 19.306], [7.009, 6.111, 23.243], [3.509, 6.111, 23.243], [1.51, 3.482, 19.979], [8.759, 7.26, 23.664], [5.258, 10.065, 23.596], [5.558, 8.94, 15.228], [1.757, 4.819, 23.618], [5.26, 3.443, 22.15], [3.253, 5.775, 16.131], [5.199, 5.94, 19.692], [1.541, 0.964, 16.355], [0.009, 6.11, 23.242], [0.676, 7.116, 16.523], [3.507, 4.851, 21.664], [0.01, 0.854, 23.232], [8.384, 5.047, 17.301], [8.725, 3.936, 19.953], [0.188, 7.06, 13.652], [0.008, 4.852, 21.662], [5.259, 4.819, 23.617], [7.01, 4.853, 21.663], [1.866, 5.831, 19.034], [0.01, 2.329, 21.853], [8.762, 10.064, 23.597], [1.758, 7.26, 23.662], [0.086, 9.173, 17.867], [3.51, 7.575, 21.847], [0.008, 7.574, 21.845], [8.76, 8.69, 22.129], [2.038, 0.738, 19.203], [8.748, 9.463, 19.945], [1.761, 3.443, 22.149], [8.76, 2.003, 23.671], [7.009, 7.574, 21.846], [7.011, 2.329, 21.854], [4.588, 0.303, 17.559], [5.097, 0.868, 19.96], [0.097, 10.336, 19.534], [5.262, 2.003, 23.671], [1.76, 10.066, 23.597], [1.799, 8.84, 19.962], [6.961, 9.038, 17.88], [3.505, 10.099, 21.644], [10.125, 6.737, 19.056], [2.428, 8.03, 14.755], [4.286, 8.91, 11.47], [5.118, 6.364, 14.384], [8.768, 9.784, 15.507], [0.921, 8.792, 12.236], [0.819, 9.584, 15.733], [3.5, 8.257, 17.828], [7.432, 6.697, 19.033], [7.855, 1.226, 14.149], [3.512, 4.543, 19.388], [9.062, 2.911, 15.581], [5.261, 9.521, 12.688], [6.738, 3.718, 14.825], [8.274, 7.236, 15.009], [4.124, 3.462, 14.763], [8.759, 7.512, 17.422], [-0.004, 10.45, 13.717], [6.548, 7.791, 13.531], [6.603, 10.559, 16.252], [2.562, 5.739, 11.522]]}, "notes_on_the_results": {"known_limit": "Where our DFT code holds a lanthanide's 4f shell in the core, it uses pslibrary's PAW files with an added f projector. That projector was set by agreement with VASP, so a repeat in VASP isn't wholly independent. "}, "run_times": ["melt and quench of 2 cells with the learned potential PET-MAD, 64 runs (165 atoms): 2,816 to 5,030 s each on 4 vCPUs (AMD EPYC, Intel Xeon).", "r²SCAN relaxation in our DFT code, 128 runs (165 atoms): 167 to 1,316 s each on 16 vCPUs (AMD EPYC, Intel Xeon).", "HSE06 single point in our DFT code, 4 runs (165 atoms): 504 to 948 s each on 16 vCPUs (AMD EPYC, Intel Xeon)."]}